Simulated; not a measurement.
{"formula": "SnSe", "space_group": "Pnma", "property": "point defect", "of": {"defect": "interstitial H"}, "method": {"name": "HSE06 supercell at one k-point, with the atoms held where r²SCAN+rVV10 left them after a search in PBEsol, and corrected for its size", "program": "VASP 6.6.1, with our DFT code for the band gap and the permittivities, and pydefect 0.10.1 for the correction", "known_error": "Hydrogen's levels were 0.09 eV from measured ones on average in eight semiconductors."}, "notes": ["Charges from +1 to −1 were calculated, in a supercell of 48 atoms whose images lie 10.0 Å apart. There, at one mean-value k-point, away from Γ, VASP relaxed twelve defect structures with PBEsol, and then, with r²SCAN+rVV10, the best at each charge that the defect held. A relaxation stops, often at its first step in the second functional, once it is predicted to gain under 4 meV more in the first or 8 meV in the second, and that gain is counted. One that runs out of steps may have up to 50 meV left. The size correction (after Kumagai and Oba) uses a static permittivity of 26 to 37 by axis.", "Only the nearest neighbours are listed, so longer bonds may be left out."], "caution": "The crystal's structure or ground state is in some doubt; see the notes after the results.", "structure": {"cell": {"a": 11.528, "b": 4.121, "c": 4.577}, "sites": [["Sn", "4c", 0.1179, 0.25, 0.1162], ["Se", "4c", 0.3536, 0.25, 0.0145]], "relaxed_in": "r²SCAN+rVV10", "starting_structure": "a calculated one from the Open Quantum Materials Database"}, "values": {"host_band_gap_eV": 1.04, "stable_charges": [1, -1], "transition_levels": [{"charges": "+1/-1", "above_valence_band_eV": 0.84, "below_conduction_band_eV": 0.2}]}, "ground_state": {"method": "r²SCAN+rVV10", "program": "our DFT code", "energy_above_hull_meV_per_atom": 0, "magnetic_order": "none"}, "notes_on_the_results": {"notes": ["VASP then ran HSE06 on three of the defect's structures and on the perfect cell, with the atoms held. Those are the states that were stable in r²SCAN or might become so, and the hybrid hasn't tested any other charge. The valence-band top is the perfect cell's highest level, moved by r²SCAN's step from its k-point to the true top, and the gap of 1.0 eV is HSE06's by our DFT code. These values leave out spin–orbit coupling, which narrows the ground state's gap by 0.03 eV.", "As the Fermi level rises through the gap, the defect's charge goes from +1 to −1. (+1/−1) lies 0.84 eV above the valence-band top and 0.20 eV below the conduction-band bottom. It takes more than one electron at once (negative U), and there the charge 0 lies 0.20 eV higher by a hydrogen-like estimate.", "Counting from the valence-band top, the study from r²SCAN+rVV10's energies, in the same gap, has (+1/−1) at 0.73 eV.", "At a charge of +1, it has 1 Se at 1.49 Å. At a charge of −1, it has 2 Sn at 1.93 to 1.98 Å.", "The remaining notes are on the crystal's structure and ground state.", "The crystal's relaxation began in space group Pmc2_1 with 8 atoms in the primitive cell, and ended within 0.03 Å of the higher symmetry of space group Pnma.", "At its size, the gap in r²SCAN+rVV10 is typically 20 to 40% too narrow, by our tests, and can be under half the real one."]}, "run_times": {"this_property": ["Our DFT code, r²SCAN single point, 2 runs (8 atoms): 8 s (48 k-points) and 13 s (192 k-points) on 4 vCPUs (AMD EPYC).", "Our DFT code, r²SCAN single point with band energies, 3 runs (8 atoms, 48 k-points): from 11 s (bands at 27 k-points) to 17 s (bands at 50 k-points) on 4 vCPUs (AMD EPYC), summing to 45 s.", "Our DFT code, HSE06 single point with band energies (8 atoms, 72 k-points, bands at 5 k-points): 94 s on 16 vCPUs (AMD EPYC).", "Our DFT code, r²SCAN single point with band energies (8 atoms, 96 k-points, bands at 4 k-points): 16 s on 4 vCPUs (Intel Xeon).", "Our DFT code, r²SCAN DFPT Γ-point phonons, permittivity and Born charges with their ground state (8 atoms, 100 k-points, 440-point k-mesh for the density and further k-points of its own for the field's response): 2.2 min on 16 vCPUs (AMD EPYC).", "pydefect, finite-size charge corrections, 14 runs: 2 to 3 s each on 4 vCPUs (AMD EPYC), summing to 40 s.", "Its runs, timed or not, include those on the perfect crystal, and the semilocal search for the defect's structures."]}}